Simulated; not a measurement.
{"material": "amorphous SiO₂/largely crystalline HfO₂ with an oxide layer of 50% Nd and 50% U, at 3.6×10¹⁴ cations/cm²", "family": "thinner and thicker dipole layers between amorphous silica and largely crystalline hafnia", "design": {"dopant": "U", "codopant": "Nd", "share": 50, "cations": 4}, "added_cations_1e14_per_cm2": {"Nd": 1.81, "U": 1.81}, "method": "Learned potentials made this structure. NEP89 quenched the two films, and PET-MAD relaxed them, and then, with every mass set to 25 u, melted the middle of the stack at 5000 K, held it at 3200 K for 4.5 ps, cooled it to 1400 K in 9 ps and then to 100 K, and relaxed it. r²SCAN in our DFT code at 500 eV (PAW, Γ point, dipole correction) then relaxed it for up to 12 steps, towards 0.12 eV/Å. Atoms tagged 0 stayed where the potentials put them, and those tagged 2 moved as one body. The undoped stacks' and crystalline oxides' values were calculated beforehand in our DFT code, with the same PAW files. A threshold shift is the vacuum step of a blank, which is the same stack with a layer of HfO₂, less this stack's. The learned potential is poor for open 4f shells, so it melted La in place of Nd, and only the DFT relaxation tells the two apart. There Nd is trivalent, with its 4f electrons held in the core, so their levels are left out of the gap. The blank's layer has as many cations as this one. What HSE06 adds to the blank is taken from a blank with eight. No cell was tested for whether bonds still join the silica to the hafnia.", "check_against_measurements": "At this dose the method failed its check. With La, Al and Y, mean shifts from the blank were 0.165 V off, where predicting no shift gives 0.166, though the three came out in the measured order. From the stack with no layer, which wasn't the check's zero, they were 0.05 V off. The measured values were interpolated or scaled from other doses, and the other elements and quantities are unchecked at this one. No measured shift was compared for Nd. No measured shift was compared for U.", "limits": "There is no silicon channel, gate metal or fixed charge, and the layer was put at the interface by hand. The potentials have no explicit long-range electrostatics. PET-MAD's energies favour large dipoles more than r²SCAN's do, so it probably exaggerates differences between layers. The slab's free faces can set its gap. The melt's height is fixed by an assumed volume for each oxide, which the added thickness mostly repeats.", "note": "This is one small glass. Its step scatters from glass to glass by 0.6 to 1.2 V, depending on the layer, so only the mean of many is a prediction. A state's shares are as our DFT code divides it among the atoms, and another division would give other shares.", "caution": "Some of these results are doubtful; see the notes after them.", "zero_of_the_shifts": "The blank only adds HfO₂ to HfO₂, which should shift nothing, yet its vacuum step lies 0.21 ± 0.05 V from that of the stack with no layer, for an unknown cause. So the zero of these shifts is unsure by about that much, and those from the blank were mostly more negative than the measured ones.", "threshold_shift_of_all_cells_V": {"mean": -0.228, "standard_error": 0.063, "cells": 125, "mean_from_the_stack_with_no_layer": -0.016}, "r2SCAN": {"vacuum_step_hafnia_less_silica_eV": -0.751, "slab_gap_eV": 1.673, "highest_filled_state_shares": {"O": 0.95, "Si": 0.0, "Hf": 0.05, "Nd": 0.0, "U": 0.0}, "lowest_empty_state_shares": {"O": 0.12, "Si": 0.0, "Hf": 0.01, "Nd": 0.0, "U": 0.87}, "threshold_shift_V": -1.142, "largest_force_left_eV_per_angstrom": 0.115, "dopants": {"Nd": {"effective_coordination_number": 4.61, "oxygen_bond_angstrom": 2.333, "share_of_its_oxygens_on_Si": 0.3, "share_of_its_oxygens_on_Hf": 0.6}, "U": {"effective_coordination_number": 5.36, "oxygen_bond_angstrom": 2.077, "share_of_its_oxygens_on_Si": 0.18, "share_of_its_oxygens_on_Hf": 0.73}}, "Si_O_Si_bridges": 45, "oxygens_on_one_Si": 6, "O_O_bonds": 0}, "structure_from_the_learned_potentials": {"cell_angstrom": [10.5, 10.5, 28.0], "elements": "O O O Si O Si O Si O O O Si Si O Si O Si O O Si O O O Si Si O O O Si Si O Si O Si O Si O Si O Si O O Si O Si O O O O Si O O O O O O O O O O Si O Si O Si O O O O O Si O O O O O Hf O Hf Hf Hf Hf O O O O Hf O O Hf O O Hf O O Hf O O Hf O O O Hf O O O O Hf O Hf Hf O O O Hf O Hf O Hf O Hf O O Hf O O O O O O O O O O Hf Hf O Hf O Hf O O Hf O Nd O O U O O O O O O U Nd O", "tags": "0001011001011100000101101101110001101010100110110100101011000011010100011111211122112121222222122211211121212212221112121112222121121121221221121111111111111", "positions_angstrom": [[5.747, 2.725, 7.71], [1.735, 3.892, 5.742], [0.318, 4.396, 7.888], [6.075, 3.176, 9.272], [6.294, 5.914, 7.571], [3.167, 3.708, 10.657], [2.231, 4.631, 9.72], [0.259, 4.372, 6.261], [9.318, 0.576, 5.48], [8.111, 5.433, 12.226], [5.131, 6.697, 5.475], [9.636, 8.829, 11.16], [0.734, 5.061, 9.33], [8.878, 0.839, 14.43], [8.843, 1.992, 6.14], [10.344, 5.91, 5.858], [7.461, 5.685, 8.673], [9.013, 8.357, 6.12], [1.593, 8.544, 7.844], [6.734, 9.051, 10.971], [6.5, 4.325, 5.52], [5.554, 8.828, 9.891], [9.746, 9.734, 12.496], [5.953, 2.95, 6.121], [1.448, 8.123, 9.368], [6.779, 7.855, 12.099], [3.918, 0.04, 8.707], [10.148, 4.85, 10.543], [9.708, 5.678, 11.9], [4.189, 8.936, 9.035], [9.634, 3.344, 5.65], [9.035, 6.769, 6.322], [1.346, 0.962, 8.513], [1.171, 1.243, 11.206], [6.244, 1.755, 13.409], [6.416, 5.857, 5.941], [0.361, 9.005, 10.138], [2.049, 9.017, 6.362], [6.432, 2.118, 10.47], [10.226, 0.905, 8.543], [7.114, 6.467, 10.022], [4.352, 7.884, 7.813], [3.193, 3.701, 6.47], [0.883, 6.653, 9.249], [6.864, 6.263, 11.618], [0.735, 9.336, 5.504], [2.969, 8.339, 9.98], [3.285, 4.225, 12.19], [9.304, 1.963, 7.709], [6.768, 1.411, 11.912], [8.743, 6.346, 7.895], [9.842, 10.011, 7.817], [0.079, 5.453, 13.198], [4.4, 3.028, 5.557], [8.232, 9.209, 10.395], [3.531, 5.275, 6.951], [4.635, 3.725, 9.867], [2.3, 2.335, 10.744], [7.236, 1.981, 5.805], [2.794, 10.474, 6.469], [9.833, 9.723, 6.216], [7.792, 6.409, 5.367], [9.504, 0.808, 12.927], [8.363, 1.429, 11.965], [3.943, 6.858, 6.577], [10.289, 1.144, 10.182], [7.516, 4.09, 8.99], [9.717, 7.298, 11.618], [2.828, 7.73, 5.764], [3.059, 2.506, 7.592], [2.815, 0.906, 7.822], [6.19, 10.358, 11.767], [2.364, 5.235, 15.087], [2.096, 7.873, 19.07], [6.327, 9.574, 15.2], [4.074, 3.309, 17.09], [0.487, 5.677, 22.203], [5.081, 4.394, 14.898], [7.432, 1.708, 18.48], [0.49, 6.021, 18.582], [2.238, 8.342, 21.098], [7.486, 5.678, 22.203], [9.026, 5.631, 18.723], [7.287, 8.167, 17.087], [7.487, 6.93, 20.619], [2.453, 0.479, 18.398], [9.236, 8.341, 21.101], [5.688, 8.16, 18.991], [7.484, 4.206, 20.815], [5.733, 3.09, 21.105], [0.485, 9.457, 20.815], [9.235, 4.53, 22.63], [7.488, 0.426, 22.209], [7.484, 1.68, 20.627], [5.5, 5.593, 12.033], [0.486, 0.425, 22.209], [5.741, 9.779, 22.63], [2.236, 4.528, 22.633], [2.565, 10.482, 16.353], [7.694, 0.21, 17.089], [7.489, 9.459, 20.812], [5.545, 5.681, 18.252], [5.868, 4.237, 16.805], [2.974, 10.136, 14.466], [5.731, 1.722, 22.581], [5.754, 0.44, 18.858], [2.234, 6.97, 22.571], [0.681, 1.961, 18.401], [5.736, 6.973, 22.573], [3.985, 5.678, 22.201], [4.062, 1.722, 18.49], [3.983, 4.205, 20.813], [9.234, 9.777, 22.633], [9.238, 1.72, 22.581], [3.809, 7.12, 18.475], [9.03, 8.004, 15.084], [7.042, 0.985, 15.154], [2.233, 1.718, 22.584], [7.089, 7.526, 15.206], [5.733, 4.532, 22.627], [5.696, 9.576, 17.386], [7.023, 2.584, 16.51], [2.359, 2.939, 19.043], [2.234, 3.088, 21.108], [0.486, 6.93, 20.618], [3.986, 6.93, 20.618], [2.238, 9.776, 22.628], [5.905, 3.009, 18.881], [9.238, 6.971, 22.575], [0.188, 7.121, 16.982], [3.903, 8.612, 17.06], [0.486, 1.678, 20.626], [10.224, 0.126, 18.066], [4.518, 0.683, 16.668], [9.234, 3.09, 21.107], [2.249, 4.002, 16.67], [3.983, 1.679, 20.626], [5.739, 8.342, 21.099], [1.644, 1.947, 16.473], [3.988, 0.425, 22.208], [3.991, 9.458, 20.815], [9.078, 8.274, 18.892], [7.368, 6.648, 18.481], [0.486, 4.205, 20.816], [0.791, 7.074, 14.566], [0.774, 9.444, 15.952], [0.522, 4.09, 17.683], [9.638, 9.05, 17.074], [2.069, 10.453, 11.517], [9.221, 2.531, 18.942], [2.86, 7.127, 13.098], [5.27, 7.032, 14.422], [2.566, 5.625, 17.887], [0.373, 1.615, 12.617], [4.059, 5.572, 13.648], [3.665, 9.4, 12.63], [7.176, 5.791, 16.282]]}, "structure_after_r2SCAN": {"cell_angstrom": [10.5, 10.5, 28.0], "elements": "O O O Si O Si O Si O O O Si Si O Si O Si O O Si O O O Si Si O O O Si Si O Si O Si O Si O Si O Si O O Si O Si O O O O Si O O O O O O O O O O Si O Si O Si O O O O O Si O O O O O Hf O Hf Hf Hf Hf O O O O Hf O O Hf O O Hf O O Hf O O Hf O O O Hf O O O O Hf O Hf Hf O O O Hf O Hf O Hf O Hf O O Hf O O O O O O O O O O Hf Hf O Hf O Hf O O Hf O Nd O O U O O O O O O U Nd O", "tags": "0001011001011100000101101101110001101010100110110100101011000011010100011111211122112121222222122211211121212212221112121112222121121121221221121111111111111", "positions_angstrom": [[5.747, 2.725, 7.71], [1.735, 3.892, 5.742], [0.318, 4.396, 7.888], [6.078, 3.18, 9.234], [6.294, 5.914, 7.571], [3.147, 3.715, 10.59], [2.234, 4.593, 9.599], [0.259, 4.372, 6.261], [9.318, 0.576, 5.48], [7.97, 5.366, 12.094], [5.131, 6.697, 5.475], [9.614, 8.802, 11.146], [0.727, 5.061, 9.316], [8.795, 0.918, 14.332], [8.843, 1.992, 6.14], [10.344, 5.91, 5.858], [7.461, 5.685, 8.673], [9.013, 8.357, 6.12], [1.593, 8.544, 7.844], [6.724, 9.06, 10.976], [6.5, 4.325, 5.52], [5.534, 8.816, 9.92], [9.772, 9.721, 12.472], [5.953, 2.95, 6.121], [1.453, 8.12, 9.37], [6.839, 7.873, 12.133], [3.918, 0.04, 8.707], [10.122, 4.846, 10.515], [9.589, 5.614, 11.871], [4.18, 8.933, 9.037], [9.634, 3.344, 5.65], [9.035, 6.769, 6.322], [1.346, 0.962, 8.513], [1.18, 1.234, 11.17], [6.185, 2.062, 13.083], [6.416, 5.857, 5.941], [0.32, 8.963, 10.117], [2.049, 9.017, 6.362], [6.476, 1.988, 10.247], [10.226, 0.905, 8.543], [7.106, 6.537, 9.976], [4.352, 7.884, 7.813], [3.193, 3.701, 6.47], [0.893, 6.647, 9.267], [6.772, 6.292, 11.544], [0.735, 9.336, 5.504], [2.971, 8.324, 9.968], [3.136, 4.377, 12.066], [9.304, 1.963, 7.709], [6.774, 1.434, 11.734], [8.743, 6.346, 7.895], [9.842, 10.011, 7.817], [-0.137, 5.381, 13.218], [4.4, 3.028, 5.557], [8.214, 9.199, 10.387], [3.531, 5.275, 6.951], [4.665, 3.705, 9.9], [2.304, 2.342, 10.727], [7.236, 1.981, 5.805], [2.794, 10.474, 6.469], [9.833, 9.723, 6.216], [7.792, 6.409, 5.367], [9.495, 0.812, 12.859], [8.361, 1.356, 11.843], [3.943, 6.858, 6.577], [10.285, 1.15, 10.165], [7.516, 4.09, 8.99], [9.679, 7.278, 11.692], [2.828, 7.73, 5.764], [3.059, 2.506, 7.592], [2.815, 0.906, 7.822], [6.176, 10.374, 11.761], [2.139, 5.691, 14.828], [1.817, 8.387, 18.607], [6.039, 9.976, 14.77], [3.812, 3.707, 16.652], [0.189, 6.133, 21.747], [4.819, 4.836, 14.539], [7.129, 2.098, 18.073], [0.122, 6.394, 18.169], [1.94, 8.798, 20.642], [7.188, 6.134, 21.747], [8.667, 6.014, 18.296], [6.986, 8.555, 16.625], [7.189, 7.386, 20.164], [2.161, 0.898, 18.011], [8.938, 8.797, 20.645], [5.386, 8.576, 18.543], [7.186, 4.662, 20.36], [5.435, 3.546, 20.649], [0.187, 9.912, 20.36], [8.937, 4.986, 22.174], [7.19, 0.882, 21.753], [7.186, 2.135, 20.172], [5.303, 5.823, 11.839], [0.188, 0.881, 21.754], [5.443, 10.234, 22.175], [1.938, 4.984, 22.177], [2.259, 10.839, 15.985], [7.394, 0.549, 16.748], [7.191, 9.915, 20.356], [5.253, 6.101, 17.818], [5.607, 4.613, 16.453], [2.845, 10.683, 14.158], [5.433, 2.178, 22.126], [5.458, 0.853, 18.476], [1.936, 7.426, 22.115], [0.367, 2.353, 17.968], [5.438, 7.429, 22.117], [3.687, 6.134, 21.745], [3.769, 2.124, 18.061], [3.685, 4.66, 20.357], [8.936, 10.233, 22.178], [8.94, 2.176, 22.126], [3.468, 7.545, 18.049], [8.719, 8.353, 14.686], [6.89, 1.321, 14.848], [1.936, 2.174, 22.128], [6.749, 7.905, 14.746], [5.436, 4.988, 22.171], [5.397, 9.984, 16.992], [6.783, 2.961, 16.108], [2.062, 3.388, 18.555], [1.936, 3.543, 20.652], [0.188, 7.385, 20.162], [3.688, 7.386, 20.162], [1.941, 10.232, 22.173], [5.632, 3.451, 18.427], [8.94, 7.427, 22.119], [-0.124, 7.436, 16.515], [3.611, 9.015, 16.606], [0.188, 2.134, 20.17], [10.002, 0.5, 17.451], [4.232, 1.078, 16.306], [8.936, 3.546, 20.651], [1.954, 4.38, 16.367], [3.685, 2.135, 20.17], [5.441, 8.798, 20.643], [1.352, 2.347, 16.077], [3.69, 0.881, 21.753], [3.693, 9.914, 20.359], [8.858, 8.689, 18.395], [7.046, 7.083, 18.051], [0.188, 4.661, 20.36], [0.442, 7.33, 14.198], [0.582, 9.668, 15.47], [0.172, 4.481, 17.282], [9.351, 9.411, 16.538], [2.065, 10.436, 11.386], [8.921, 2.89, 18.492], [2.466, 7.422, 12.782], [4.833, 7.574, 13.997], [2.222, 6.02, 17.579], [0.367, 1.61, 12.573], [3.723, 5.923, 13.355], [3.681, 9.54, 12.636], [6.846, 6.19, 15.798]]}, "notes_on_the_results": {"known_limit": "Where our DFT code holds a lanthanide's 4f shell in the core, it uses pslibrary's PAW files with an added f projector. That projector was set by agreement with VASP, so a repeat in VASP isn't wholly independent. "}, "run_times": ["melt and quench of 2 cells with the learned potential PET-MAD, 64 runs (157 atoms): 1,991 to 5,179 s each on 4 vCPUs (AMD EPYC, Intel Xeon).", "r²SCAN relaxation in our DFT code, 126 runs (157 atoms): 367 to 2,082 s each on 16 vCPUs (AMD EPYC, Intel Xeon).", "HSE06 single point in our DFT code, 4 runs (157 atoms): 545 to 947 s each on 16 vCPUs (AMD EPYC)."]}